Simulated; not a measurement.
{"property": "binding of a point defect to a dislocation", "host": "AlN", "host_structure": "wurtzite", "dislocation": "perfect basal screw dislocation", "burgers_vector": "1/3⟨11-20⟩, 3.11 Å long", "line": "⟨11-20⟩", "form": "shuffle set, in the middle of a six-membered ring (rings as seen along the line)", "defect": "interstitial O", "series": ["Interstitials at the perfect basal screw dislocation (shuffle set) in AlN, by defect", "Interstitial O at the dislocations of AlN, by dislocation"], "definition": "The defect's energy in the perfect crystal less that at its best place found at the core, each over the same cell without it, so that a positive value means attraction. The defect is defined by the atoms added and removed, and may take any shape. The main value has the Fermi level at the middle of each method's own gap, and on each side the charge that HSE06 makes stable there, among those found. The cores' own bands keep their filling.", "cell": "A periodic cell of 576 atoms, 12.4 Å long along the line, has two straight dislocations of opposite sign. Each lies 15 Å from the nearest other, and the cell was strained to cancel its mean stress, except along the line. They were begun undissociated, and the cell is too small for widely split partials. One dislocation takes the defect.", "method": "Plane-wave PAW DFT in our DFT code, at 0 K, with no vibrations or spin–orbit coupling. Every run has a cutoff of 330 eV (the middle of its fade, and below the program's default for many elements) and Gaussian smearing of 0.01 eV. r²SCAN relaxed the structures, at its own lattice. The values in HSE06 and a dielectric-dependent r²SCAN hybrid (23.6% exact exchange, which is 1/ε∞ in r²SCAN) are single points on those. Each supercell's energy follows our DFT code's search for lower electronic states, magnetic ones included. The reference is a perfect supercell of 576 atoms with the same length along the line. Forces are under 0.02 eV/Å, at the k-point (¼, ¼, ¼). Charged cells have Kumagai and Oba's correction, with r²SCAN's static permittivity (a mean of 8.2), and the two cells are aligned by the potential at the atoms farthest from the cores. A charge counts only where our own test finds its carriers bound to the defect, and not spread through the cell or along a core. A carrier that only a hybrid's own relaxation would trap is missed.", "search": "At the core the learned potential PET-MAD made 96 relaxations, from unlike hollows and other places and from random leaps. At each charge of the main search another learned potential relaxed 76 starts. In 304 more in all, the interstitial had changed places with a near atom. DFT relaxed 37 structures: the lowest of those, and at other charges its own lowest and some with a bond opened. The perfect crystal was searched likewise, with 30 in DFT.", "known_errors": "This kind of calculation missed its small check against measurements. In Si, r²SCAN binds neutral O 44% and neutral B 90% more strongly than measured, and neutral Au 53% more weakly, though measurements average over sites. A weaker check of sites, mostly against images of nitride alloys, passed with 9 of 10: in eight cases in GaN, AlN and diamond (four from one experiment) r²SCAN puts the solute on the observed side of the core, as its size alone would, and in GaN it picks the dislocation that gathers more Al, but not the one that gathers more Mg. Binding energies in other hosts, and the charge levels, are unchecked. In 15 repeats, a cell with 1.8 times the atoms changed r²SCAN's binding by 0.025 eV (3%) on average, and by up to 0.08 eV (20%) for a charged dopant in GaAs. In 5, a longer line changed it by 0.016 eV (1%) on average. In 29 random cases, two searches from different seeds, one twice as wide and neither with exchanges of atoms, gave main values within 0.05 eV in 25. For a vacancy and an interstitial in SiC they differed by 0.6 and 0.7 eV (19 and 66%). In 6 cases the energy at some charge differed by over 0.1 eV, so the other charges and the levels are less sure. On 67 bindings in 14 semiconductors, r²SCAN in VASP differed by 0.024 eV (2%) on average, and at most by 0.18 eV (43%), for Cu in InP. That leaves out five in which VASP ended in another spin state, and those in which it gave no value. In 58 tests of r²SCAN, PBEsol and RPBE on small cells, these settings gave forces within 0.5% of those at 600 eV with the default cores.", "charge": {"at_the_core": 0, "in_the_perfect_crystal": 0}, "binding_energy_eV": {"r²SCAN": 4.0, "HSE06": 3.98, "dielectric-dependent r²SCAN hybrid": 4.13}, "agreement": "All find attraction. They span 0.15 eV, or 4% of their mean size.", "by_charge": {"+3": {"r²SCAN at the core": "4 Al at 1.90–2.06 Å, 1.0 μB", "r²SCAN in the perfect crystal": "4 Al at 1.90–1.98 Å, 1.0 μB, and metastable, as freeing carriers to a band gains 0.24 eV"}, "+2": {"r²SCAN at the core": "3 Al at 1.78–1.86 Å, 0.0 μB", "r²SCAN in the perfect crystal": "4 Al at 1.92–1.97 Å, 2.0 μB", "binding_eV": {"r²SCAN": 2.91}}, "+1": {"r²SCAN at the core": "3 Al at 1.79–1.86 Å, 1.0 μB", "r²SCAN in the perfect crystal": "4 Al at 1.86–1.97 Å, 1.0 μB", "binding_eV": {"r²SCAN": 3.98, "HSE06": 3.95}}, "0": {"r²SCAN at the core": "3 Al at 1.80–1.87 Å, 0.0 μB", "r²SCAN in the perfect crystal": "1 N + 2 Al at 1.47–1.83 Å, 0.0 μB", "binding_eV": {"r²SCAN": 4.0, "HSE06": 3.98}}, "−1": {"r²SCAN at the core": "3 Al at 1.74–1.86 Å, 1.0 μB", "r²SCAN in the perfect crystal": "3 Al + 1 N at 1.73–2.04 Å, 1.0 μB", "binding_eV": {"r²SCAN": 3.46}}, "−2": {"r²SCAN at the core": "3 Al at 1.71–1.80 Å, 0.0 μB", "r²SCAN in the perfect crystal": "3 Al at 1.79 Å, 0.0 μB", "binding_eV": {"r²SCAN": 2.77, "HSE06": 2.71}}}, "charge_levels": {"about": "Transitions between the charges that count, in eV above the perfect crystal's valence edge, so with no shallow, hydrogen-like ones. HSE06 has only the charges that r²SCAN makes stable in or near its gap, at the core or in the crystal. The core's are given only within the window in which the clean core stays neutral, as judged by the clean array's bands and by opening a bond to trap two carriers, with like trials of one. Here it's narrowed by a deeper trap, which separate runs found by relaxing a guest's charged form without the guest.", "r²SCAN": {"crystal's_gap": 4.91, "in_the_perfect_crystal": {"+2/+1": 1.15, "+1/0": 1.27, "0/−2": 2.7}, "window": [0.28, 4.6], "at_the_core": {"+1/0": 1.25, "0/−2": 3.31}, "binding_eV_with_the_Fermi_level_at_the_window's_ends": [3.11, 2.77]}, "HSE06": {"crystal's_gap": 5.59, "in_the_perfect_crystal": {"+3/+2": 0.24, "+2/+1": 1.69, "+1/0": 1.82, "0/−2": 3.31}, "window": [0.27, 5.17], "at_the_core": {"+3/+1": 0.9, "+1/0": 1.8, "0/−2": 3.95}, "binding_eV_with_the_Fermi_level_at_the_window's_ends": [3.81, 2.71]}}, "by_place": {"about": "r²SCAN's binding at each unlike place that it relaxed, with the charge 0 there and in the perfect crystal.", "columns": ["x from the core's middle (Å)", "y", "the clean site's volume (% over the crystal's)", "nearest atoms", "binding (eV)"], "rows": [[-2.0, 1.0, 1.4, "3 Al at 1.80–1.87 Å", 4.0], [-0.8, -1.0, 2.6, "3 Al at 1.79–1.94 Å", 3.94], [-1.4, 1.0, 1.6, "3 Al at 1.78–1.95 Å", 3.76], [0.8, 0.9, 2.9, "3 Al at 1.76–1.94 Å", 3.39], [-1.9, 0.9, 0.9, "3 Al at 1.76–1.95 Å", 3.18], [0.7, 1.2, 2.4, "1 N + 2 Al at 1.49–1.83 Å", 2.93], [-0.5, -1.2, 2.6, "1 N + 2 Al at 1.48–1.89 Å", 2.84], [1.0, 0.7, 2.4, "1 N + 2 Al at 1.49–1.85 Å", 2.82], [-1.7, 0.8, 1.6, "1 N + 1 Al at 1.49–1.79 Å", 2.48]]}, "structures_in_r²SCAN": {"about": "Of the main states. Atoms are given in Å from the guest, with z along the line, and at the core y normal to (0001). The crystal's nearest neighbours are 1.89 Å apart. An interstitial's clean site is the six nearest atoms of the clean cell. A Löwdin charge depends on its basis, and suits only a comparison of the two places.", "clean_core": {"period_ang": 3.11, "in_6.21_ang_of_line": {"rings_of_3_4_5_or_7_atoms": {}, "atoms_without_their_four_usual_neighbours": {}}, "shortest_and_longest_bonds_ang": {"Al–N": [1.84, 2.08]}, "least_and_greatest_bond_angle_deg": [91, 133]}, "at_the_core": {"ang_from_the_core's_middle": 2.2, "clean_site's_Voronoi_volume_percent_over_the_crystal's": 1.4, "electron's_potential_energy_at_the_clean_site_over_the_far_atoms'_eV": -0.22, "nearest_atoms": "3 Al at 1.80–1.87 Å", "host_atoms_that_moved_over_0.3_bonds": 2, "Lowdin_charge_e": -0.81, "moment_added_to_the_cell_muB": 0.0, "atoms": ["O 0.00 0.00 0.00", "Al -1.64 0.71 -0.20", "Al 1.01 0.76 1.29", "Al 0.23 -1.84 0.26", "Al 1.53 0.69 -2.17", "N 2.64 0.09 0.83", "N 2.70 -0.04 -0.66", "N -1.55 -2.39 0.11", "N -2.51 0.12 1.38", "N 0.14 0.12 2.87", "N 1.15 -2.40 -1.25", "N 1.14 2.62 0.92", "N -2.44 0.10 -1.75", "N -1.52 2.59 -0.44", "N 1.19 -2.37 1.87", "Al 0.27 3.18 -0.65", "Al -2.43 -1.80 -1.50", "N 0.25 0.09 -3.36", "Al -1.60 0.73 2.90"]}, "in_the_perfect_crystal": {"nearest_atoms": "1 N + 2 Al at 1.47–1.83 Å", "host_atoms_that_moved_over_0.3_bonds": 0, "Lowdin_charge_e": -0.52, "moment_added_to_the_cell_muB": 0.0, "relaxation_volume_from_the_cell's_pressure_ang3": 9.2, "atoms": ["O 0.00 0.00 0.00", "N 0.39 1.25 0.67", "Al 0.28 -1.65 0.47", "Al -0.61 1.35 -1.06", "N -0.65 -1.97 -1.13", "Al -0.62 1.42 2.20", "Al 2.22 1.42 0.56", "N 0.30 0.72 -2.60", "N -2.40 0.73 -1.05", "Al -2.37 -1.20 -1.05", "Al 0.29 -1.20 -2.58", "N -0.59 -1.85 2.10", "N 2.12 -1.85 0.53", "N -2.36 0.72 2.08", "N 2.99 0.72 -1.01", "Al -2.36 -1.19 2.07", "Al 2.98 -1.19 -1.02"]}}, "run_times": ["r²SCAN relaxation of the host alone in the dipole's cell, with a search for lower electronic states, in our DFT code (576 atoms): 324 s on 16 vCPUs (AMD EPYC).", "a search of a defect's sites and shapes, with the learned potential PET-MAD, 2 runs (576 atoms): 332 to 503 s each on 16 vCPUs (Intel Xeon).", "r²SCAN relaxation of the defect in the dipole's cell, with a search for lower electronic states, in our DFT code, 37 runs (577 atoms): 19 to 116 s each on one H100.", "relaxations with a learned potential, and not DFT, 22 runs (577 atoms): 11 to 36 s each on one shared H100.", "r²SCAN relaxation of the host after the guest has left, in the dipole's cell, with a search for lower electronic states, in our DFT code, 12 runs (576 atoms): 20 to 34 s each on one H100.", "HSE06 single point of the defect in the dipole's cell, with a search for lower electronic states, in our DFT code, 4 runs (577 atoms): 33 to 38 s each on one H100.", "HSE06 single point of the host alone in the dipole's cell, with a search for lower electronic states, in our DFT code (576 atoms): 27 s on one H200.", "r²SCAN relaxation of carriers that the clean core traps, in the dipole's cell, with a search for lower electronic states, in our DFT code, 4 runs (576 atoms): 396 to 1,771 s each on 16 vCPUs (AMD EPYC, Intel Xeon).", "HSE06 single point of carriers that the clean core traps, in the dipole's cell, with a search for lower electronic states, in our DFT code (576 atoms): 1,418 s on 32 vCPUs (AMD EPYC).", "dielectric-dependent r²SCAN hybrid single point of the defect in the dipole's cell, with a search for lower electronic states, in our DFT code (577 atoms): 69 s on one H100.", "dielectric-dependent r²SCAN hybrid single point of the host alone in the dipole's cell, with a search for lower electronic states, in our DFT code (576 atoms): 50 s on one H200.", "r²SCAN relaxation of the host alone in the perfect supercell, with a search for lower electronic states, in our DFT code (576 atoms): 280 s on 16 vCPUs (AMD EPYC).", "r²SCAN relaxation of the defect in the perfect supercell, with a search for lower electronic states, in our DFT code, 30 runs (577 atoms): 19 to 128 s each on one H100.", "HSE06 single point of the defect in the perfect supercell, with a search for lower electronic states, in our DFT code, 5 runs (577 atoms): 34 to 50 s each on one H100.", "HSE06 single point of the host alone in the perfect supercell, with a search for lower electronic states, in our DFT code (576 atoms): 33 s on one H100.", "dielectric-dependent r²SCAN hybrid single point of the defect in the perfect supercell, with a search for lower electronic states, in our DFT code (577 atoms): 41 s on one H100.", "dielectric-dependent r²SCAN hybrid single point of the host alone in the perfect supercell, with a search for lower electronic states, in our DFT code (576 atoms): 37 s on one H200."]}